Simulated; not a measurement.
{"formula": "NaMnSeS", "space_group": "Pmmn", "property": "refractive index and optical absorption", "method": {"name": "r²SCAN by independent particles, moved to HSE06's gap, without excitons, local fields, phonons or spin–orbit coupling", "program": "dft", "known_error": "We have no test on magnets, and in our tests on 54 other crystals with direct gaps over 1.2 eV, it missed the refractive index measured below the gap by 3% on average."}, "notes": ["HSE06 can hold up moments and open a false gap in a compound that is really a metal, as many with one d electron or a mixed valence are.", "The onsets share the error of HSE06's gap. In our tests on 44 magnetic insulators of 3d metals, HSE06 missed the measured gap, mostly an edge of absorption, by 0.7 eV on average, and was usually too wide.", "The remaining notes are on the crystal's structure and ground state.", "r²SCAN can choose the wrong magnetic order, or give one to a crystal that really has none."], "caution": "Some of these results are doubtful; see the notes after them.", "values": {"refractive_index_at_long_wavelengths": 2.78, "electronic_permittivity": 7.84, "refractive_index_at_589_nm": 3.55, "refractive_index_at_589_nm_by_polarisation": {"along a": 4.59, "along b": 2.69, "along c": 3.38}, "birefringence_at_long_wavelengths": 0.718, "birefringence_at_589_nm": 1.908, "abbe_number": null, "onset_of_direct_absorption_at_1_per_μm_eV": 1.5, "onset_above_band_gap_eV": 0.61, "onset_of_direct_absorption_at_10_per_μm_eV": 2.09, "direct_absorption_at_589_nm_per_μm": 11, "efficiency_of_an_ideal_solar_cell_0.5_μm_thick_by_direct_absorption_percent": 16.1}, "structure": {"origin_choice": 2, "cell": {"a": 3.539, "b": 5.753, "c": 7.96}, "sites": [["Na", "2a", 0.25, 0.25, 0.1374], ["Mn", "2a", 0.25, 0.25, 0.6113], ["Se", "2b", 0.25, 0.75, 0.1706], ["S", "2b", 0.25, 0.75, 0.5848]], "relaxed_in": "r²SCAN", "starting_structure": "a calculated one, made by putting other elements into a structure from the Materials Project or the Crystallography Open Database and relaxing it with the learned potential PET-OMat"}, "ground_state": {"method": "r²SCAN", "program": "dft", "energy_above_hull_meV_per_atom": 1, "magnetic_order": "antiferromagnetic"}, "notes_on_the_results": {"notes": ["Every transition is moved up by 0.53 eV, which makes the least direct gap 0.96 eV, as in HSE06. The band gap in HSE06 is 0.88 eV, and without phonons nothing is absorbed between the two.", "The transition across r²SCAN's least direct gap is forbidden or nearly so: its Kane energy 2|p|²/m is under 0.01 eV. The first transition at that point whose mean Kane energy is 1 eV or more lies 2.37 eV higher.", "Direct absorption that is under 1 per μm, but can still matter in a thick piece, begins at the least direct gap of 0.96 eV.", "Some polarisation reaches 1 per μm at 1.46 eV, and at 1.58 eV all of them do, a spread of 0.12 eV. By axis, it is first reached at 1.53 eV along a, 1.46 eV along b and 1.50 eV along c.", "Up to 8 eV, the mean ε₂, smoothed by 0.1 eV, has peaks of 7.5 at 3.0 eV, 7.6 at 4.4 eV and 5.8 at 7.9 eV.", "Light of 589 nm lies above the direct gap, so the index there is the real part of a complex one, which we haven't tested and which can change fast with the wavelength. The mean index doesn't rise from 656 nm to 486, where it is 3.35 and 3.29, so it has no Abbe number.", "The mean indices, the absorption, its onsets and the efficiency are from n and k averaged over the three principal polarisations, whose permittivities are the eigenvalues of the complex tensor. The electronic permittivity is the mean of those eigenvalues in the static limit, and so needn't be the mean index squared. At 589 nm the three polarisations have indices of 2.68, 3.38 and 4.59, and coefficients 4πk/λ of 4.2, 6.1 and 23 per μm. Where the polarisations differ much, a real film or powder can be far from their mean, depending on its grains' size and orientation.", "Sunlight (AM1.5G) offers 52.1 mA/cm² above the band gap of 0.88 eV, of which a film 500 nm thick on a mirror, with no reflection at its front, absorbs 30.0 by direct transitions. With only the radiative loss of a perfect absorber with that gap, a film's efficiency would be 16.1%. That is as uncertain as the absorption near the edge.", "The shift exceeds the gap that it corrects, so the strength of the absorption near the edge is uncertain. Where that absorption is strong, the index is uncertain too, even at long wavelengths. In a magnet one shift for all transitions is crude, and those within an ion's own shell, which colour many such crystals, are missing. Its magnetic order, with its orbitals, has less symmetry than the given structure, and so adds to any difference between polarisations. Domains, or warmth, would average that part out.", "The order of its spins splits polarisations that the given structure makes alike, so the spread of the onsets is unsure, and the birefringence may owe something to that order.", "The remaining notes are on the crystal's structure and ground state.", "In its magnetic order, a distortion strains the crystal by up to 0.3%, which is averaged out in the structure that is given.", "Without a U, the gap in r²SCAN of a compound with moments on an open d shell can be several times too narrow."]}, "run_times": {"this_property": ["HSE06 single point with band energies, 2 runs (16 atoms, 3×3×3 k-mesh, bands at 8 k-points, spin-polarised): 20 to 26 s each on 16 vCPUs (AMD EPYC).", "PBEsol+U single point, 2 runs (16 atoms, 8 k-points, spin-polarised): 7 to 11 s each on 4 vCPUs (Intel Xeon).", "PBEsol+U search for the lowest filling of the orbitals (16 atoms, 8 k-points, spin-polarised, light settings): 24 s on 4 vCPUs (Intel Xeon).", "r²SCAN single point with independent-particle optics (16 atoms, 128 k-points, 64-point k-mesh for the optics, 175 bands, k·p interpolation between the k-points, spin-polarised): 36 s on 16 vCPUs (AMD EPYC).", "r²SCAN single point with independent-particle optics (16 atoms, 128 k-points, 1 k-point for the optics, 40 empty bands, spin-polarised): 27 s on 16 vCPUs (Intel Xeon).", "Together these used 32 vCPU-minutes."]}}